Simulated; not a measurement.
{"formula": "Sb2S3", "space_group": "Pnma", "property": "relaxed structure and ground state", "method": {"name": "r²SCAN+D4", "program": "dft", "in_general": "The crystal is relaxed with density functional theory in a plane-wave PAW code, using r²SCAN+D4, with spin. That is r²SCAN, a meta-GGA functional, with the D4 correction for dispersion forces. DFT starts from a learned potential's guess (PET-MAD or PET-OMat) where that lies near the starting structure, and from the starting structure too where the guess goes far. A few collinear magnetic orders are tried wherever a moment survives, and the relaxation keeps the starting symmetry unless such an order lowers it. All this is at 0 K, for perfectly ordered crystals, without zero-point energy, spin–orbit coupling or a Hubbard U. D4 adds an attraction between pairs of atoms, whose strength goes by their elements, their numbers of neighbours and their estimated charges, and a term for triples. For many elements the pairs' strength can change abruptly with the number of neighbours, which put steps of up to 40 meV per atom in the energies of their measured crystals as we scaled the cells. Such steps turned up with Be, Na, Mg, K, Ca, Cr, Mn, Fe, Co, Ni, Rb, Sr, Tc, Ru, Pd, In, Sn, Cs, Ba, Eu, Re, Os, Tl and Pb, though seldom with some of them. Smaller ones, of up to about 7 meV per atom, also turned up with some of the other elements, most often Mo and W."}, "structure": {"cell": {"a": 11.543, "b": 3.84, "c": 11.248}, "sites": [["Sb", "4c", 0.0303, 0.25, 0.1733], ["Sb", "4c", 0.3537, 0.25, 0.9653], ["S", "4c", 0.0493, 0.25, 0.6218], ["S", "4c", 0.2035, 0.25, 0.3099], ["S", "4c", 0.376, 0.25, 0.561]], "relaxed_in": "r²SCAN+D4", "starting_structure": "a measured one from the Crystallography Open Database", "before_relaxation": {"space_group": "Pnma", "cell": {"a": 11.314, "b": 3.837, "c": 11.234}, "sites": [["Sb", "4c", 0.0294, 0.25, 0.174], ["Sb", "4c", 0.3506, 0.25, 0.964], ["S", "4c", 0.0498, 0.25, 0.623], ["S", "4c", 0.2078, 0.25, 0.3081], ["S", "4c", 0.3751, 0.25, 0.5612]]}}, "values": {"volume_Å3_per_atom": 24.93, "density_g_per_cm3": 4.53, "formation_energy_eV_per_atom": -0.316, "band_gap_eV": 1.51, "least_direct_gap_eV": 1.62, "magnetic_order": "none"}, "measured": ["Measured at 293 K: a = 11.314 Å, b = 3.837 Å and c = 11.234 Å (Kyono et al., Physics and Chemistry of Minerals, 2002; COD 9007051). The relaxed volume is 2.2% larger. In the measured cell, the relaxed fractional coordinates put every atom within 0.06 Å of its measured place."], "notes_on_the_results": {"notes": ["Relaxed Sb₂S₃: space group Pnma, 20 atoms in the primitive cell, 24.93 Å³ per atom, 4.53 g/cm³", "Neighbours: Sb1 has 6 S (3 at 2.52 to 2.54 and 3 at 3.14 to 3.18 Å) [SbS₃ trigonal pyramid; 1 more S at 3.78 Å]. Sb2 has 5 S (1 at 2.46, 2 at 2.68 and 2 at 2.84 Å). S1 has 5 Sb (1 at 2.46, 2 at 2.84 and 2 at 3.14 Å). S2 has 3 Sb (1 at 2.52 and 2 at 2.68 Å). S3 has 3 Sb (2 at 2.54 and 1 at 3.18 Å, the nearest two 98° apart). The shortest Sb–Sb distance is 3.84 Å.", "The strongest bonds, judged by their lengths, form chains, and the shortest contact between those is Sb–S at 3.18 Å.", "Formation energy: −0.316 eV per atom, from rhombohedral Sb (space group R-3m) and orthorhombic S₈ (space group Fddd).", "Magnetism: no moments survive from a start with parallel spins.", "Band gap (r²SCAN+D4): 1.51 eV, indirect, from Γ to the zone-boundary point k = (0, 0, 0.5). At their nearest, the two edges' k-points lie 0.28 Å⁻¹ apart. The least direct gap is 1.62 eV, at a point near k = (0, 0, 0.46). Here k is in the reciprocal axes of the conventional cell."]}, "run_times": {"this_calculation": ["r²SCAN+D4 single point (20 atoms, 20 k-points, spin-polarised): 51 s on 4 vCPUs (Intel Xeon).", "r²SCAN+D4 relaxation, 2 runs (20 atoms): 18 s (90 k-points, 2 steps) and 2.0 min (20 k-points, 12 steps) on 16 vCPUs (Intel Xeon).", "r²SCAN+D4 single point with band energies, 3 runs (20 atoms, 20 k-points): from 8 s (bands at 21 k-points) to 34 s (bands at 59 k-points) on 16 vCPUs (Intel Xeon), summing to 66 s.", "r²SCAN+D4 single point with band energies, 2 runs (20 atoms, 20 k-points): 22 s (bands at 17 k-points) and 72 s (bands at 18 k-points) on 4 vCPUs (Intel Xeon).", "Together these used 64 vCPU-minutes."]}}